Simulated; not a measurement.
{"formula": "La4CoAl", "space_group": "F-43m", "property": "magnetic ground state among collinear orders", "method": {"name": "r²SCAN", "program": "dft", "known_error": "On metals of V to Ni other than oxides and halides in our tests, it told rightly whether a magnet has a net moment or is an antiferromagnet in 82 of 96, made strong magnets' net moments 14% too large on average, and gave moments to 13 of 22 that have no magnetic order. Its competing phases and elements may have used any of our builds. Put on one zero, their energies agreed within 0.13 meV per atom in nine of ten, but about one magnetic run in fifty ended in another state."}, "notes": ["The moments are spins alone, and a site's is that within a sphere whose radius is about 0.4 of its atom's shortest bond.", "A label such as La1 counts that element's sites, in the structure's order.", "The polarisation is averaged over about 0.1 eV.", "Moments that are too large can reverse the polarisation's sign, as they do in iron.", "r²SCAN puts the magnetic metals Cr, Fe and Co too low in energy beside many of their compounds, so one that has been made can seem unstable, most of all where that element is among its competing phases.", "In our tests r²SCAN made most magnetic metals' net moments too large, a few by over half. A weak moment can be several times too large, and even a large one may not be real."], "caution": "Some of these results are doubtful; see the notes after them.", "values": {"magnetic_order": "ferromagnetic", "kind_of_order_is_decided_in_this_method": true, "net_moment_μB_per_formula_unit": 0.69, "magnetisation_T": 0.048, "site_moments_μB": {"La1": -0.04, "La2": 0.16, "Co": 0.41}, "spin_polarisation_at_fermi_level_percent": 22, "list_of_orders": [{"order": "parallel spins", "energy_meV_per_magnetic_atom": 0}, {"order": "spins opposed in all of the Co–La2 pairs at 3.53 Å and none of the Co–Co pairs at 4.41 Å (0.1 μB on La and 0.2 μB on Co)", "energy_meV_per_magnetic_atom": 9.6}, {"order": "parallel spins on Co with the smaller Co opposed (no moment on La and 0.2 μB on only half of the Co)", "energy_meV_per_magnetic_atom": 10.8}]}, "structure": {"cell": {"a": 13.896}, "sites": [["La", "16e", 0.0977, 0.0977, 0.0977], ["La", "24f", 0.311, 0, 0], ["La", "24g", 0.556, 0.25, 0.25], ["Co", "16e", 0.8879, 0.8879, 0.8879], ["Al", "16e", 0.3228, 0.3228, 0.3228]], "relaxed_in": "r²SCAN", "starting_structure": "a guess, made by putting other elements into a known structure and scaling its cell"}, "ground_state": {"method": "r²SCAN", "program": "dft", "energy_above_hull_meV_per_atom": 41}, "notes_on_the_results": {"notes": ["By their coarse meshes of k-points, the list's energies can be several meV off.", "DFT often gives a metal weak moments that the real one lacks, so this one's may not be real.", "This is the lowest state found from 46 collinear starts. The list's distances and energies, per Co, are from rougher runs with fewer k-points, on the structure relaxed from parallel spins. With the full k-points, and relaxed only where that promised a gain, the best other state lies 8.0 meV per Co higher. The list leaves out further states, from +10.9 up."]}}